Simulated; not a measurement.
{"series": "Ions by the loss of Me from SiMe2Iₙ, in the gas", "what_changes": "the number of I ligands, n", "about": "These values are gathered from the members' own records, and the series may have further members that aren't given here. A pair of members is compared in the methods that have both. The methods disagree on it if two put it in opposite orders, each by more than any stated margin, and it's otherwise too close to tell if one is within that margin. Signs are counted likewise. A percentage is null where the mean size is within the margin. Agreement between methods doesn't show that they're right.", "quantities": [{"quantity": "the threshold at 0 K of dissociative attachment, with the electron on what is lost, in eV", "methods_and_checks": ["A threshold is the least energy that an electron has to bring for the parts at rest, with no barrier or resonance calculated, and a negative one means that the step gives out energy. Single points in PySCF, in a triple-zeta basis with diffuse functions (quadruple zeta for CCSD(T)), on ωB97X-D3(BJ) structures, with a shared spin–orbit shift and, unless the value is vertical, zero-point energy. A member may never have been made. Each ion has the lowest form that any start reached. Other isomers weren't searched for, and may lie lower. Thresholds of attachment aren't checked against measurements."], "members": [{"member": "e⁻ + SiMe2 → SiMe + CH3⁻", "ωB97M-V": 3.17, "PBE0-D3(BJ)": 3.13, "r²SCAN-D4": 3.04, "B2GP-PLYP-D3(BJ)": 3.11, "CCSD(T)": 3.08}, {"member": "e⁻ + SiMe2I → SiMeI + CH3⁻", "ωB97M-V": 2.26, "PBE0-D3(BJ)": 2.62, "r²SCAN-D4": 2.63, "B2GP-PLYP-D3(BJ)": 2.46, "CCSD(T)": 2.31}, {"member": "e⁻ + SiMe2I2 → SiMeI2 + CH3⁻", "ωB97M-V": 3.8, "PBE0-D3(BJ)": 3.71, "r²SCAN-D4": 3.57, "B2GP-PLYP-D3(BJ)": 3.73, "CCSD(T)": 3.71}], "agreement": {"margin": 0.05, "all methods": {"on_each_member's_sign": {"agree": 3, "disagree": 0}, "on_each_pair's_order": {"agree": 3, "disagree": 0}}, "PBE0-D3(BJ) against ωB97M-V": {"on_each_member's_sign": {"agree": 3, "disagree": 0}, "on_each_pair's_order": {"agree": 3, "disagree": 0}, "mean_difference": 0.0767, "mean_absolute_difference_as_percent_of_the_mean_size": 5.3, "mean_absolute_difference_in_changes_between_members_as_percent_of_their_mean_size": 29.2}, "r²SCAN-D4 against ωB97M-V": {"on_each_member's_sign": {"agree": 3, "disagree": 0}, "on_each_pair's_order": {"agree": 3, "disagree": 0}, "mean_difference": 0.00333, "mean_absolute_difference_as_percent_of_the_mean_size": 7.9, "mean_absolute_difference_in_changes_between_members_as_percent_of_their_mean_size": 39.0}, "B2GP-PLYP-D3(BJ) against ωB97M-V": {"on_each_member's_sign": {"agree": 3, "disagree": 0}, "on_each_pair's_order": {"agree": 3, "disagree": 0}, "mean_difference": 0.0233, "mean_absolute_difference_as_percent_of_the_mean_size": 3.6, "mean_absolute_difference_in_changes_between_members_as_percent_of_their_mean_size": 17.5}, "CCSD(T) against ωB97M-V": {"on_each_member's_sign": {"agree": 3, "disagree": 0}, "on_each_pair's_order": {"agree": 3, "disagree": 0}, "mean_difference": -0.0433, "mean_absolute_difference_as_percent_of_the_mean_size": 2.5, "mean_absolute_difference_in_changes_between_members_as_percent_of_their_mean_size": 9.1}}}, {"quantity": "the threshold at 0 K of dissociative ionisation, in eV", "methods_and_checks": ["A threshold is the least energy that an electron has to bring for the parts at rest, with no barrier or resonance calculated, and a negative one means that the step gives out energy. Single points in PySCF, in a triple-zeta basis with diffuse functions (quadruple zeta for CCSD(T)), on ωB97X-D3(BJ) structures, with a shared spin–orbit shift and, unless the value is vertical, zero-point energy. A member may never have been made. Each ion has the lowest form that any start reached. Other isomers weren't searched for, and may lie lower. The check that follows covers only the members that are marked as within it. On 16 measured thresholds of dissociative ionisation (of halomethanes, three hydrides and three carbonyls), ωB97M-V is off by a mean of 0.25 eV (2.1%), which passes the limit of 3% that was set beforehand, as do its trends."], "members": [{"member": "e⁻ + SiMe2 → SiMe⁺ + CH3 + 2 e⁻", "ωB97M-V": 10.01, "PBE0-D3(BJ)": 10.15, "r²SCAN-D4": 10.08, "B2GP-PLYP-D3(BJ)": 10.01, "CCSD(T)": 10.15}, {"member": "e⁻ + SiMe2I → SiMeI⁺ + CH3 + 2 e⁻", "ωB97M-V": 10.62, "PBE0-D3(BJ)": 10.66, "r²SCAN-D4": 10.51, "B2GP-PLYP-D3(BJ)": 10.57, "CCSD(T)": 10.67}, {"member": "e⁻ + SiMe2I2 → SiMeI2⁺ + CH3 + 2 e⁻", "ωB97M-V": 10.76, "PBE0-D3(BJ)": 10.64, "r²SCAN-D4": 10.47, "B2GP-PLYP-D3(BJ)": 10.59, "CCSD(T)": 10.71}], "agreement": {"margin": 0.05, "all methods": {"on_each_member's_sign": {"agree": 3, "disagree": 0}, "on_each_pair's_order": {"agree": 2, "disagree": 0, "too_close_to_tell": 1}}, "PBE0-D3(BJ) against ωB97M-V": {"on_each_member's_sign": {"agree": 3, "disagree": 0}, "on_each_pair's_order": {"agree": 2, "disagree": 0, "too_close_to_tell": 1}, "mean_difference": 0.02, "mean_absolute_difference_as_percent_of_the_mean_size": 1.0, "mean_absolute_difference_in_changes_between_members_as_percent_of_their_mean_size": 34.7}, "r²SCAN-D4 against ωB97M-V": {"on_each_member's_sign": {"agree": 3, "disagree": 0}, "on_each_pair's_order": {"agree": 2, "disagree": 0, "too_close_to_tell": 1}, "mean_difference": -0.11, "mean_absolute_difference_as_percent_of_the_mean_size": 1.5, "mean_absolute_difference_in_changes_between_members_as_percent_of_their_mean_size": 48.0}, "B2GP-PLYP-D3(BJ) against ωB97M-V": {"on_each_member's_sign": {"agree": 3, "disagree": 0}, "on_each_pair's_order": {"agree": 2, "disagree": 0, "too_close_to_tell": 1}, "mean_difference": -0.0733, "mean_absolute_difference_as_percent_of_the_mean_size": 0.7, "mean_absolute_difference_in_changes_between_members_as_percent_of_their_mean_size": 22.7}, "CCSD(T) against ωB97M-V": {"on_each_member's_sign": {"agree": 3, "disagree": 0}, "on_each_pair's_order": {"agree": 2, "disagree": 0, "too_close_to_tell": 1}, "mean_difference": 0.0467, "mean_absolute_difference_as_percent_of_the_mean_size": 0.8, "mean_absolute_difference_in_changes_between_members_as_percent_of_their_mean_size": 25.3}}}, {"quantity": "the threshold at 0 K of dissociative attachment, with the electron on what remains, in eV", "methods_and_checks": ["A threshold is the least energy that an electron has to bring for the parts at rest, with no barrier or resonance calculated, and a negative one means that the step gives out energy. Single points in PySCF, in a triple-zeta basis with diffuse functions (quadruple zeta for CCSD(T)), on ωB97X-D3(BJ) structures, with a shared spin–orbit shift and, unless the value is vertical, zero-point energy. A member may never have been made. Each ion has the lowest form that any start reached. Other isomers weren't searched for, and may lie lower. Thresholds of attachment aren't checked against measurements."], "members": [{"member": "e⁻ + SiMe2 → SiMe⁻ + CH3", "ωB97M-V": 2.52, "PBE0-D3(BJ)": 2.16, "r²SCAN-D4": 1.91, "B2GP-PLYP-D3(BJ)": 2.31, "CCSD(T)": 2.3}, {"member": "e⁻ + SiMe2I → SiMeI⁻ + CH3", "ωB97M-V": 1.22, "PBE0-D3(BJ)": 1.26, "r²SCAN-D4": 1.14, "B2GP-PLYP-D3(BJ)": 1.25, "CCSD(T)": 1.17}, {"member": "e⁻ + SiMe2I2 → SiMeI2⁻ + CH3", "ωB97M-V": 1.14, "PBE0-D3(BJ)": 1.16, "r²SCAN-D4": 1.05, "B2GP-PLYP-D3(BJ)": 1.16, "CCSD(T)": 1.13}], "agreement": {"margin": 0.05, "all methods": {"on_each_member's_sign": {"agree": 3, "disagree": 0}, "on_each_pair's_order": {"agree": 2, "disagree": 0, "too_close_to_tell": 1}}, "PBE0-D3(BJ) against ωB97M-V": {"on_each_member's_sign": {"agree": 3, "disagree": 0}, "on_each_pair's_order": {"agree": 3, "disagree": 0}, "mean_difference": -0.1, "mean_absolute_difference_as_percent_of_the_mean_size": 8.6, "mean_absolute_difference_in_changes_between_members_as_percent_of_their_mean_size": 29.0}, "r²SCAN-D4 against ωB97M-V": {"on_each_member's_sign": {"agree": 3, "disagree": 0}, "on_each_pair's_order": {"agree": 3, "disagree": 0}, "mean_difference": -0.26, "mean_absolute_difference_as_percent_of_the_mean_size": 16.0, "mean_absolute_difference_in_changes_between_members_as_percent_of_their_mean_size": 38.4}, "B2GP-PLYP-D3(BJ) against ωB97M-V": {"on_each_member's_sign": {"agree": 3, "disagree": 0}, "on_each_pair's_order": {"agree": 3, "disagree": 0}, "mean_difference": -0.0533, "mean_absolute_difference_as_percent_of_the_mean_size": 5.3, "mean_absolute_difference_in_changes_between_members_as_percent_of_their_mean_size": 17.4}, "CCSD(T) against ωB97M-V": {"on_each_member's_sign": {"agree": 3, "disagree": 0}, "on_each_pair's_order": {"agree": 2, "disagree": 0, "too_close_to_tell": 1}, "mean_difference": -0.0933, "mean_absolute_difference_as_percent_of_the_mean_size": 5.7, "mean_absolute_difference_in_changes_between_members_as_percent_of_their_mean_size": 15.2}}}]}